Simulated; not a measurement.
{"formula": "Ti6Si2P", "space_group": "P-62m", "property": "surface energy and work function", "of": {"face": "(1 0 -1 0)", "termination": "Ti, with Si at 0.40 Å beneath it as cut"}, "method": {"name": "r²SCAN on a slab", "program": "dft", "known_error": "In our r²SCAN tests, work functions were 0.2 eV too low on average and up to 0.7 (37 faces of 16 crystals), and five elements' mean surface energies within 21% of measurement; compounds' are untested."}, "notes": ["The surface stress is rough: in our test on one face of a metal, it went from 0.8 to 1.9 N/m with the mesh and the thickness.", "The cut breaks 25.6 Ti–Si (2.57 to 2.70 Å) and 17.1 Ti–Ti (2.91 Å) bonds per nm², for the two new faces together.", "The slab is bare and stoichiometric. A learned potential (PET-OMat) chose its cut and starting positions, from which r²SCAN relaxed it. A reconstruction may have been missed, and no other thickness was tried."], "values": {"surface_energy_J_per_m2": 2.52, "work_function_eV": 4.02, "tensile_surface_stress_averaged_over_directions_N_per_m": 1.0, "outer_atoms_move_out_from_slab_middle_A": {"Ti": -0.21}}, "structure": {"cell": {"a": 6.777, "c": 3.46}, "sites": [["Ti", "3f", 0.2542, 0, 0], ["Ti", "3g", 0.5987, 0, 0.5], ["Si", "2c", "1/3", "2/3", 0], ["P", "1b", 0, 0, 0.5]], "relaxed_in": "r²SCAN", "starting_structure": "a calculated one, made by putting other elements into a structure from the Materials Project or the Crystallography Open Database and relaxing it with the learned potential PET-OMat", "slab": {"atoms": 27, "thickness_A": 17.6, "surface_cell": {"a": 3.46, "b": 6.78, "gamma": 90.0}}}, "ground_state": {"method": "r²SCAN", "program": "dft", "energy_above_hull_meV_per_atom": 0, "magnetic_order": "none"}, "run_times": {"this_property": ["The learned potential PET-OMat, first guess at the structure, which DFT may not use (9 atoms): 9 s on 4 vCPUs (AMD EPYC).", "The learned potential PET-OMat, screening and relaxations of candidate slabs, 3 runs (at most 112 atoms): from 38 s (1 face) to 2.6 min (10 faces) on 16 vCPUs (Intel Xeon), summing to 4.1 min.", "r²SCAN relaxation in a fixed cell, 3 runs (cell with vacuum, 5 steps): from 18 s (27 atoms, 36 k-points) to 49 s (45 atoms, 25 k-points) on 16 vCPUs (AMD EPYC), summing to 1.8 min.", "r²SCAN single point, 3 runs (cell with vacuum): from 15 s (27 atoms, 64 k-points) to 80 s (45 atoms, 64 k-points) on 16 vCPUs, summing to 2.2 min.", "r²SCAN single point, 3 runs (9 atoms): from 20 s (1,216 k-points) to 78 s (1,728 k-points) on 4 vCPUs (AMD EPYC), summing to 2.9 min.", "Together these used 2.4 vCPU-hours.", "These runs were for 3 cuts of its faces together."]}}